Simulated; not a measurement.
{"material": "amorphous Hf₃₉Zr₃₆La₂₅ oxynitride with 6% N", "nominal_atomic_percent": {"Hf": 13.83, "La": 8.86, "N": 3.87, "O": 60.67, "Zr": 12.76}, "how_its_cells_were_made": "The learned potential PET-MAD-S 1.6 cooled 6 melts of about 102 atoms (starting temperature 4300 to 4500 K) at 95 to 290 K/ps, with its pressure corrected to DFT's, to 45% of their starting temperature, and then to 300 K in a few ps. VASP, in r²SCAN+rVV10 without spin, then relaxed each glass's atoms and volume at 0 K. Springs kept the hot anions from pairing. So fast a quench leaves more disorder than a real glass has, and the composition may really crystallise or unmix.", "cell": "Number 6 of 6. One cell's values scatter about the glass's.", "atoms_in_the_cell": {"Hf": 14, "La": 10, "N": 4, "O": 63, "Zr": 13}, "structure": {"method": "A learned potential's quench, last relaxed in r²SCAN+rVV10 by our DFT code.", "cubic_cell_side_angstrom": 11.255, "positions_angstrom": {"Hf": [[4.84, 5.75, 7.79], [2.26, 6.46, 9.98], [1.14, 9.29, 11.17], [10.54, 10.08, 5.8], [8.6, 3.64, 4.08], [11.03, 0.64, 2.93], [2.08, 0.65, 5.49], [2.48, 6.36, 1.89], [0.93, 3.51, 1.09], [2.89, 7.11, 5.35], [7.56, 11.24, 7.52], [5.01, 8.73, 8.53], [8.06, 0.3, 4.1], [5.26, 8.06, 0.8]], "La": [[2.35, 3.89, 4.16], [4.19, 3.7, 11.09], [8.76, 8.12, 9.51], [6.68, 10.96, 11.07], [2.21, 3.52, 7.8], [5.74, 5.53, 3.38], [5.1, 0.95, 2.77], [8.72, 6.01, 1.37], [10.29, 0.59, 9.78], [8.04, 5.5, 6.89]], "N": [[3.84, 10.37, 9.13], [6.09, 3.99, 7.58], [1.04, 5.98, 5.51], [0.58, 0.17, 6.98]], "O": [[7.73, 3.9, 2.19], [9.79, 6.3, 10.65], [6.0, 8.69, 10.24], [9.84, 6.43, 8.03], [9.51, 2.11, 3.06], [11.25, 2.94, 8.46], [8.48, 10.39, 5.93], [10.46, 8.05, 5.33], [1.57, 7.76, 3.46], [6.43, 6.66, 1.51], [1.41, 7.37, 0.46], [8.31, 10.38, 9.15], [1.01, 5.72, 8.45], [3.49, 5.98, 3.69], [2.86, 4.21, 1.73], [1.9, 8.34, 6.68], [10.15, 7.65, 2.27], [3.59, 4.82, 9.13], [1.91, 2.12, 0.04], [6.31, 10.61, 4.2], [6.13, 1.15, 6.52], [5.55, 9.87, 1.48], [4.68, 3.21, 3.92], [9.47, 10.39, 3.27], [1.25, 10.94, 9.86], [9.38, 5.47, 3.73], [0.83, 10.61, 4.38], [5.98, 9.87, 7.15], [9.52, 3.65, 5.89], [1.2, 4.79, 10.75], [10.79, 9.15, 7.66], [0.54, 10.0, 1.88], [6.58, 6.9, 8.15], [8.29, 1.62, 10.56], [10.2, 3.61, 0.42], [8.76, 4.16, 8.87], [10.44, 9.5, 10.82], [3.62, 8.1, 1.97], [3.18, 10.74, 6.63], [3.67, 2.06, 6.28], [8.91, 1.44, 7.78], [0.76, 5.25, 2.54], [7.43, 0.79, 1.99], [6.45, 3.68, 10.74], [3.51, 1.91, 9.08], [8.13, 8.68, 0.56], [3.66, 5.15, 6.26], [0.98, 2.23, 2.77], [3.75, 8.85, 4.47], [3.79, 6.24, 0.25], [3.84, 7.23, 8.97], [10.16, 0.68, 1.03], [1.48, 8.31, 9.38], [6.52, 7.4, 4.58], [7.21, 2.09, 4.47], [4.57, 7.6, 6.59], [6.26, 0.95, 8.97], [6.97, 4.51, 5.02], [4.69, 1.26, 0.44], [10.06, 0.84, 5.03], [2.75, 10.28, 0.8], [3.11, 0.18, 3.68], [1.14, 2.53, 5.73]], "Zr": [[3.06, 0.53, 10.69], [4.5, 0.69, 7.78], [5.61, 8.95, 5.21], [7.21, 2.93, 9.14], [10.57, 4.87, 9.52], [1.74, 9.95, 8.01], [2.46, 9.59, 2.9], [0.24, 7.18, 7.06], [10.55, 2.11, 6.65], [8.65, 2.31, 1.16], [5.67, 2.95, 5.74], [11.08, 6.65, 3.92], [9.69, 9.39, 1.52]]}}, "density": {"method": "The volume that VASP's r²SCAN+rVV10 gave after the learned potential's quench.", "known_error": "It was 4% from the measured density (root mean square) in 45 oxide glasses and dense films.", "g_per_cm3": 7.15}, "thermal_conductivity": {"method": "Calculated by the harmonic theory of Allen and Feldman, in r²SCAN+rVV10 without spin, by our plane-wave PAW DFT code. That relaxed the cell's atoms again at its volume, to 0.003 eV/Å, and found its force constants by perturbation theory, at 500 eV and Γ. They were interpolated to 4×4×4 wavevectors, with the long-ranged forces of the Born charges. A mode's diffusivity sums its couplings to the others by the heat flux, and we gave that sum's delta function a Gaussian's standard deviation of 0.99 meV, which is four spacings of the lower half of the modes. The modes have Bose–Einstein statistics, and the structure is frozen at every temperature. Anharmonicity, the long free paths of sound waves, any electrons' heat and a film's interfaces are left out.", "known_error": "It usually reads low, and it failed its check on films. For about 55 bulk oxide glasses at room temperature, it gave a median 0.8 of the measured value, and 0.65 to 1.1 for eight in ten. About a quarter of those were measured as diffusivities, which we multiplied by our own heat capacities. For 19 oxide and nitride films the median was 0.8 too, but that range was 0.5 to 1.6, and it predicted the changes between one laboratory's films no better than assuming none. In–Zn and In–Ga–Zn oxides read 0.45 to 0.75, and no oxide of Hf or Zr could be checked. Other temperatures are nearly unchecked, and the cold values can be much lower still, as Si₃N₄'s was at 100 K.", "at_300_k_w_per_m_k": 0.79, "along_x_y_and_z_at_300_k_w_per_m_k": [0.744, 0.817, 0.808], "by_temperature_w_per_m_k": {"100 K": 0.4, "150 K": 0.55, "200 K": 0.659, "250 K": 0.736, "300 K": 0.79, "400 K": 0.856, "500 K": 0.892, "600 K": 0.913}}, "dielectric_response": {"method": "Perturbation theory in r²SCAN+rVV10 by our DFT code, on a shifted 2×2×2 mesh, with the ions' part from the harmonic modes at Γ. One soft mode can dominate that part in a cell.", "known_error": "These weren't themselves checked against measurements. In 356 oxide cells both constants were a median 2% above those of a method in VASP, whose static constant erred by about 25% against measured oxides. That one was 1.6 to 1.8 times too high for five of nine films with much La or Zr, and only 0.4 to 0.6 of the four highest measured constants, those of Nb₂O₅, SrTa₂O₆, LaLuO₃ and a bismuth borate.", "electronic_dielectric_constant": 4.57, "static_dielectric_constant": 24.9, "mean_born_charges_e": {"Hf": 4.85, "La": 4.3, "N": -3.09, "O": -2.6, "Zr": 5.01}}, "notes_on_the_results": {"remarks": ["1 of the 6 melts showed Bragg peaks at first, and ended amorphous only when cooled again, faster."]}, "run_times": ["r²SCAN+rVV10 relaxation, perturbation theory with a field and Allen–Feldman sums in our DFT code (104 atoms): 821 s on 16 vCPUs (AMD EPYC)."]}